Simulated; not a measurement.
{"material": "amorphous SiO₂/largely crystalline HfO₂ with an oxide layer of 75% Y and 25% Ge", "family": "dipole layers between amorphous silica and largely crystalline hafnia", "design": {"dopant": "Y", "codopant": "Ge", "share": 25}, "added_cations_1e14_per_cm2": {"Ge": 1.81, "Y": 5.44}, "method": "Learned potentials made this structure. NEP89 quenched the two films, and PET-MAD relaxed them, and then, with every mass set to 25 u, melted the middle of the stack at 5000 K, held it at 3200 K for 4.5 ps, cooled it to 1400 K in 9 ps and then to 100 K, and relaxed it. r²SCAN at 500 eV (PAW, Γ point, dipole correction) then relaxed it for up to 12 steps, towards 0.12 eV/Å. Atoms tagged 0 stayed where the potentials put them, and those tagged 2 moved as one body. The undoped stacks' and crystalline oxides' values were calculated beforehand in the DFT code, with the same PAW files. A threshold shift is the vacuum step of a blank, which is the same stack with a layer of HfO₂, less this stack's.", "check_against_measurements": "This method missed its check: for six elements, differences between mean shifts were 0.32 V off, where 0.25 was allowed and predicting no change gives 0.44. That supports a large change's direction, and not its size. The other quantities are unchecked. No measured shift was compared for Ge. Measured with Y alone, in other stacks: −0.14 V for 0.1 nm of its oxide, and −0.22 V for 0.7 nm (Zheng et al., IEEE Transactions on Electron Devices, 2022).", "limits": "There is no silicon channel, gate metal or fixed charge, and the layer was put at the interface by hand. The potentials have no explicit long-range electrostatics. PET-MAD's energies favour large dipoles more than r²SCAN's do, so it probably exaggerates differences between layers. The slab's free faces can set its gap. The melt's height is fixed by an assumed volume for each oxide, which the added thickness mostly repeats.", "note": "This is one small glass. Its step scatters from glass to glass by 0.6 to 1.2 V, depending on the layer, so only the mean of many is a prediction. A state's shares are as the DFT code divides it among the atoms, and another division would give other shares.", "zero_of_the_shifts": "The blank only adds HfO₂ to HfO₂, which should shift nothing, yet its vacuum step lies 0.26 ± 0.05 V from that of the stack with no layer, for an unknown cause. So the zero of these shifts is unsure by about that much, and those from the blank were mostly more negative than the measured ones.", "threshold_shift_of_all_cells_V": {"mean": -0.322, "standard_error": 0.075, "cells": 128, "mean_from_the_stack_with_no_layer": -0.057}, "r2SCAN": {"vacuum_step_hafnia_less_silica_eV": -2.901, "slab_gap_eV": 3.185, "highest_filled_state_shares": {"O": 0.95, "Si": 0.05, "Hf": 0.0, "Y": 0.0, "Ge": 0.0}, "lowest_empty_state_shares": {"O": 0.43, "Si": 0.0, "Hf": 0.5, "Y": 0.02, "Ge": 0.04}, "threshold_shift_V": 0.956, "largest_force_left_eV_per_angstrom": 0.221, "dopants": {"Ge": {"effective_coordination_number": 4.86, "oxygen_bond_angstrom": 1.836, "share_of_its_oxygens_on_Si": 0.2, "share_of_its_oxygens_on_Hf": 0.8}, "Y": {"effective_coordination_number": 4.89, "oxygen_bond_angstrom": 2.27, "share_of_its_oxygens_on_Si": 0.6, "share_of_its_oxygens_on_Hf": 0.56}}, "Si_O_Si_bridges": 42, "oxygens_on_one_Si": 14, "O_O_bonds": 0}, "structure_from_the_learned_potentials": {"cell_angstrom": [10.5, 10.5, 29.0], "elements": "O O O O O Si Si O Si Si Si Si O O O O O O Si O O O Si O Si Si O Si Si O O O O O O Si O O O O Si O O O O Si Si Si O O O Si Si Si O O O O O O O Si O O O Si O O Si Si O O Hf Hf O Hf Hf O Hf O O O O O Hf O O O O Hf O O Hf Hf Hf Hf Hf O Hf O O Hf Hf O O O O O O O O Hf O O Hf O Hf O O O O O Hf O O Hf O O O O O Hf O O O O Hf O Hf O O O Hf O O O O Y O O Ge O Y Y O O Y O O Y Ge O O O Y", "tags": "111000101010110100111100010011000101110011101011010100111101110001110000212121122211121111122121111122212111222222222221211111122122211121121222111111111111111111111", "positions_angstrom": [[6.16, 1.132, 12.059], [1.633, 7.775, 9.953], [2.642, 5.144, 9.942], [3.056, 2.138, 5.219], [9.836, 2.84, 7.512], [6.588, 8.017, 8.469], [2.041, 4.335, 14.796], [6.633, 6.939, 7.265], [2.785, 9.007, 9.919], [5.746, 5.693, 6.777], [4.13, 5.395, 13.046], [9.728, 3.36, 5.958], [9.373, 9.43, 10.581], [3.672, 4.163, 12.074], [7.892, 8.933, 8.314], [2.131, 10.274, 10.74], [4.562, 0.267, 6.387], [6.863, 2.815, 7.452], [7.753, 6.417, 12.866], [0.942, 4.223, 11.691], [7.123, 6.851, 14.312], [6.236, 7.355, 9.845], [1.737, 2.535, 6.053], [1.404, 1.349, 7.129], [3.181, 6.99, 6.632], [1.961, 6.385, 9.174], [0.522, 5.616, 8.461], [4.098, 9.515, 7.253], [9.368, 9.067, 12.21], [2.556, 9.49, 15.34], [2.936, 9.624, 8.405], [5.341, 8.984, 8.142], [10.031, 4.957, 6.083], [8.219, 10.045, 12.873], [1.696, 6.51, 6.231], [1.532, 1.27, 10.756], [6.105, 8.848, 12.053], [4.302, 6.776, 12.288], [3.284, 7.019, 8.267], [5.412, 4.876, 8.138], [4.235, 10.075, 14.88], [0.441, 1.603, 9.627], [5.315, 4.591, 13.827], [1.871, 3.975, 6.822], [2.91, 5.593, 14.148], [6.883, 3.196, 5.857], [5.415, 7.566, 11.269], [2.387, 3.999, 11.063], [3.531, 8.483, 6.13], [5.994, 10.169, 14.313], [0.426, 2.668, 5.097], [6.586, 10.168, 12.77], [5.512, 3.273, 8.252], [0.095, 1.511, 8.085], [2.643, 2.448, 10.591], [6.603, 6.335, 11.82], [4.119, 8.483, 10.599], [0.715, 1.445, 12.142], [6.562, 4.777, 5.728], [8.149, 2.717, 11.375], [7.508, 0.617, 9.822], [8.61, 10.094, 9.203], [9.449, 0.382, 7.987], [4.343, 6.039, 6.052], [8.344, 2.953, 5.25], [6.968, 1.883, 10.705], [5.838, 2.698, 9.784], [9.031, 7.44, 12.559], [0.892, 5.282, 6.923], [4.426, 1.811, 6.01], [4.299, 2.592, 7.433], [5.72, 2.302, 5.162], [7.275, 1.897, 23.473], [0.31, 3.184, 19.721], [2.022, 0.754, 23.892], [2.17, 5.549, 18.024], [3.774, 1.904, 23.472], [7.506, 9.88, 18.05], [10.043, 2.838, 16.413], [2.019, 6.008, 23.9], [0.271, 3.157, 21.894], [9.022, 8.447, 23.842], [7.154, 7.24, 18.179], [2.098, 4.365, 16.41], [3.733, 3.072, 19.742], [5.526, 0.754, 23.895], [3.143, 9.394, 18.02], [8.686, 4.297, 16.218], [1.898, 7.164, 19.469], [7.406, 3.177, 19.847], [2.039, 4.387, 20.004], [0.269, 5.683, 22.085], [3.769, 7.158, 23.47], [0.292, 8.423, 19.786], [9.022, 9.815, 22.363], [5.592, 5.692, 18.489], [7.07, 8.546, 19.728], [1.913, 1.876, 20.2], [8.918, 5.83, 17.808], [2.574, 2.884, 14.296], [9.019, 6.006, 23.903], [0.271, 1.9, 23.473], [5.523, 9.818, 22.367], [9.162, 7.075, 16.209], [5.521, 6.01, 23.899], [3.905, 7.017, 17.843], [6.099, 5.806, 16.447], [0.13, 4.676, 18.104], [7.274, 0.432, 22.075], [5.521, 3.196, 23.847], [9.023, 3.192, 23.855], [2.021, 9.821, 22.364], [2.018, 8.449, 23.836], [0.271, 8.409, 21.883], [7.272, 7.154, 23.472], [0.271, 0.436, 22.077], [9.021, 4.564, 22.38], [7.281, 3.155, 21.894], [5.518, 8.45, 23.842], [5.422, 9.576, 20.156], [3.772, 8.41, 21.884], [4.436, 0.887, 15.832], [2.049, 0.627, 18.66], [3.92, 4.512, 18.307], [0.486, 4.795, 14.479], [6.975, 4.682, 15.053], [0.762, 2.095, 17.906], [7.276, 8.404, 21.886], [3.771, 5.682, 22.087], [0.104, 9.994, 18.378], [3.775, 0.436, 22.079], [5.522, 4.57, 22.377], [2.023, 3.195, 23.847], [9.551, 7.049, 19.249], [9.156, 4.263, 20.32], [5.403, 7.063, 19.968], [0.27, 7.156, 23.469], [3.721, 1.628, 18.412], [3.714, 8.259, 19.706], [9.02, 0.749, 23.893], [8.904, 9.558, 20.206], [7.274, 5.682, 22.086], [2.019, 4.568, 22.376], [3.774, 3.157, 21.89], [4.711, 8.629, 15.757], [6.379, 2.792, 15.361], [3.616, 0.282, 13.513], [6.248, 1.287, 16.967], [1.716, 7.133, 16.485], [10.361, 2.015, 14.695], [3.105, 8.275, 16.612], [2.076, 9.651, 20.251], [4.685, 2.302, 13.879], [9.837, 3.268, 12.674], [7.361, 4.645, 18.472], [5.53, 4.215, 20.25], [6.89, 7.926, 16.07], [9.097, 1.782, 19.621], [8.341, 4.952, 13.368], [0.188, 6.983, 14.693], [8.994, 0.345, 18.526], [6.274, 1.92, 18.955], [8.716, 1.422, 17.044], [0.175, 9.167, 13.211], [1.4, 0.504, 13.926]]}, "structure_after_r2SCAN": {"cell_angstrom": [10.5, 10.5, 29.0], "elements": "O O O O O Si Si O Si Si Si Si O O O O O O Si O O O Si O Si Si O Si Si O O O O O O Si O O O O Si O O O O Si Si Si O O O Si Si Si O O O O O O O Si O O O Si O O Si Si O O Hf Hf O Hf Hf O Hf O O O O O Hf O O O O Hf O O Hf Hf Hf Hf Hf O Hf O O Hf Hf O O O O O O O O Hf O O Hf O Hf O O O O O Hf O O Hf O O O O O Hf O O O O Hf O Hf O O O Hf O O O O Y O O Ge O Y Y O O Y O O Y Ge O O O Y", "tags": "111000101010110100111100010011000101110011101011010100111101110001110000212121122211121111122121111122212111222222222221211111122122211121121222111111111111111111111", "positions_angstrom": [[6.156, 1.245, 11.985], [1.622, 7.817, 9.954], [2.598, 5.211, 10.005], [3.056, 2.138, 5.219], [9.836, 2.84, 7.512], [6.588, 8.017, 8.469], [1.886, 4.76, 14.926], [6.633, 6.939, 7.265], [2.737, 9.082, 9.916], [5.746, 5.693, 6.777], [3.893, 5.715, 13.072], [9.728, 3.36, 5.958], [9.358, 9.546, 10.574], [3.552, 4.342, 12.217], [7.892, 8.933, 8.314], [2.074, 10.355, 10.728], [4.562, 0.267, 6.387], [6.863, 2.815, 7.452], [7.682, 6.575, 12.803], [0.871, 4.376, 11.803], [7.132, 7.174, 14.224], [6.2, 7.359, 9.836], [1.737, 2.535, 6.053], [1.404, 1.349, 7.129], [3.181, 6.99, 6.632], [1.947, 6.425, 9.166], [0.522, 5.616, 8.461], [4.098, 9.515, 7.253], [9.313, 9.191, 12.185], [2.402, 10.133, 15.312], [2.936, 9.624, 8.405], [5.341, 8.984, 8.142], [10.031, 4.957, 6.083], [8.156, 10.144, 12.876], [1.696, 6.51, 6.231], [1.481, 1.35, 10.786], [6.119, 8.975, 11.918], [4.147, 7.029, 12.247], [3.284, 7.019, 8.267], [5.412, 4.876, 8.138], [4.155, 10.487, 14.742], [0.444, 1.687, 9.615], [5.025, 5.048, 14.011], [1.871, 3.975, 6.822], [2.548, 5.979, 14.01], [6.883, 3.196, 5.857], [5.354, 7.683, 11.222], [2.3, 4.112, 11.151], [3.531, 8.483, 6.13], [5.862, 10.261, 14.165], [0.426, 2.668, 5.097], [6.533, 10.298, 12.663], [5.512, 3.273, 8.252], [0.095, 1.511, 8.085], [2.579, 2.557, 10.733], [6.434, 6.436, 11.875], [4.112, 8.635, 10.547], [0.586, 1.566, 12.126], [6.562, 4.777, 5.728], [8.097, 2.824, 11.244], [7.475, 0.663, 9.769], [8.581, 10.128, 9.177], [9.449, 0.382, 7.987], [4.343, 6.039, 6.052], [8.344, 2.953, 5.25], [6.926, 1.934, 10.634], [5.768, 2.725, 9.777], [8.972, 7.553, 12.428], [0.892, 5.282, 6.923], [4.426, 1.811, 6.01], [4.299, 2.592, 7.433], [5.72, 2.302, 5.162], [7.169, 2.874, 23.346], [0.22, 4.132, 19.6], [1.916, 1.731, 23.766], [2.092, 6.333, 18.027], [3.668, 2.881, 23.346], [7.29, 10.839, 18.114], [9.826, 3.538, 16.213], [1.913, 6.984, 23.774], [0.166, 4.134, 21.767], [8.916, 9.424, 23.715], [6.957, 8.147, 17.947], [2.167, 5.089, 16.474], [3.824, 3.814, 19.597], [5.421, 1.73, 23.769], [2.998, 10.211, 17.903], [8.498, 5.031, 16.257], [1.712, 8.075, 19.397], [7.301, 4.102, 19.767], [1.935, 5.292, 19.942], [0.163, 6.66, 21.959], [3.664, 8.134, 23.344], [0.164, 9.319, 19.669], [8.916, 10.792, 22.237], [5.471, 6.583, 18.417], [6.988, 9.391, 19.579], [1.873, 2.788, 19.997], [8.808, 6.705, 17.77], [2.386, 3.25, 14.548], [8.914, 6.982, 23.776], [0.165, 2.877, 23.347], [5.417, 10.795, 22.241], [9.089, 7.789, 16.112], [5.416, 6.986, 23.773], [3.738, 7.813, 17.878], [5.89, 6.482, 16.367], [0.059, 5.674, 18.09], [7.168, 1.409, 21.948], [5.415, 4.173, 23.721], [8.917, 4.169, 23.729], [1.915, 10.798, 22.237], [1.913, 9.425, 23.709], [0.165, 9.386, 21.756], [7.166, 8.131, 23.346], [0.165, 1.412, 21.951], [8.916, 5.541, 22.254], [7.175, 4.132, 21.768], [5.412, 9.427, 23.715], [5.295, 10.494, 20.02], [3.667, 9.386, 21.757], [4.527, 1.244, 15.712], [1.888, 1.516, 18.497], [3.88, 5.296, 18.281], [0.269, 5.023, 14.766], [6.775, 5.19, 15.132], [0.554, 2.994, 17.775], [7.171, 9.381, 21.759], [3.665, 6.659, 21.96], [-0.042, 10.89, 18.243], [3.669, 1.412, 21.953], [5.416, 5.547, 22.251], [1.918, 4.172, 23.721], [9.203, 8.082, 19.218], [9.039, 5.223, 20.194], [5.336, 8.006, 19.879], [0.164, 8.133, 23.343], [3.591, 2.436, 18.107], [3.625, 9.178, 19.629], [8.915, 1.726, 23.767], [8.807, 10.556, 20.114], [7.168, 6.658, 21.96], [1.913, 5.545, 22.25], [3.668, 4.134, 21.764], [4.448, 9.026, 15.617], [6.174, 3.318, 15.494], [3.52, 0.785, 13.444], [5.856, 2.002, 17.218], [1.567, 7.811, 16.453], [10.061, 2.378, 14.646], [2.915, 8.966, 16.596], [1.949, 10.596, 20.125], [4.523, 2.776, 13.952], [9.641, 3.437, 12.574], [7.237, 5.536, 18.396], [5.474, 5.253, 20.187], [6.688, 8.517, 15.744], [8.94, 2.72, 19.581], [8.154, 5.097, 13.369], [0.147, 7.475, 14.646], [8.842, 1.243, 18.513], [5.786, 2.939, 19.206], [8.446, 2.312, 17.087], [0.07, 9.297, 13.259], [1.249, 0.998, 14.025]]}, "run_times": ["melt and quench of 2 cells with the learned potential PET-MAD, 64 runs (165 atoms): 2,286 to 6,324 s each on 4 vCPUs (AMD EPYC, Intel Xeon).", "r²SCAN relaxation, 128 runs (165 atoms): 93 to 1,275 s each on 16 vCPUs (AMD EPYC, Intel Xeon).", "HSE06 single point, 4 runs (165 atoms): 415 to 929 s each on 16 vCPUs (AMD EPYC, Intel Xeon)."]}